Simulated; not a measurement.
{"formula": "BaSrCa2Pd", "space_group": "P4/mmm", "property": "optical response and colour of a metal", "method": {"name": "r²SCAN", "program": "dft", "known_error": "In our tests on 21 metals, its reflectance near 633 nm missed the measured one by 4 percentage points in the median, but by 19 to 28 in copper, TiN and AuAl₂, and in an earlier test by 38 in VN."}, "notes": ["The spectrum is that of independent particles, without local fields or spin–orbit coupling. The free electrons' damping isn't calculated, but taken as 0.1 eV. The transitions between bands are smeared by 0.1 eV, and their lifetimes, which would smooth peaks and dips, are left out.", "A reflectance is a flat surface's at normal incidence, and the colour is that of its mirror reflection in daylight. They and ε are means over polarisations. The film is free-standing and has that mean ε, and the sunlight is AM1.5G. The sphere is far smaller than the wavelength, and a value for a range is a mean over photon energy. The dip is the lowest clear local minimum from 390 to 750 nm, and its place is only rough.", "These are the figures of the magnetic order that is given, and can change much with that order. The plasma energy and colour can be far off if the moments are false.", "The lowest plasmon is taken as the first energy at which ε₁ rises through zero with an ε₂ under 2, or under 5 if that zero is sharp. The strongest peak of energy loss can lie far higher.", "The remaining notes are on the crystal's structure and ground state.", "r²SCAN can give a metal moments that are too large, or that the real one lacks, and can choose the wrong order."], "values": {"unscreened_plasma_energy_of_free_electrons_eV": 2.85, "least_unscreened_plasma_energy_over_polarisations_eV": 2.73, "polarisation_of_plasmon_and_onset": "along c", "lowest_plasmon_eV": 4.59, "interband_onset_eV": null, "width_of_clear_window_above_plasmon_eV": 0.0, "reflectance_percent": {"450 nm": 49, "550 nm": 49, "633 nm": 54, "650 nm": 55}, "permittivity_at_633_nm": {"ε1": -4.5, "ε2": 7.9}, "dip_in_reflectance": {"wavelength_nm": 410, "reflectance_percent": 36}, "interband_ε2": {"0.5 eV": 40, "0.75 eV": 29, "1 eV": 23, "1.25 eV": 20, "1.5 eV": 13, "2 eV": 7.7, "3 eV": 3.9, "5 eV": 2.2}, "plasmonic_quality_−ε1/ε2_at_633_nm": 0.56, "colour_CIELAB": {"L*": 77, "a*": -1, "b*": 2, "C*": 2}, "sunlight_absorbed_by_an_opaque_piece_percent": 43, "daylight_through_a_10_nm_film_percent": 48, "width_of_hyperbolic_range_eV": 0.0, "absorption_of_a_small_sphere_in_water_um2_per_um3": {"400 to 700 nm": 45, "700 to 1350 nm": 8.9}, "mean_interband_ε2_from_800_to_2500_nm": 24}, "structure": {"cell": {"a": 5.86, "c": 6.052}, "sites": [["Ba", "1a", 0, 0, 0], ["Sr", "1c", 0.5, 0.5, 0], ["Ca", "2e", 0, 0.5, 0.5], ["Pd", "1d", 0.5, 0.5, 0.5]], "relaxed_in": "r²SCAN", "starting_structure": "a calculated one from the Alexandria database"}, "ground_state": {"method": "r²SCAN", "program": "dft", "energy_above_hull_meV_per_atom": null, "magnetic_order": "ferromagnetic"}, "notes_on_the_results": {"notes": ["The free electrons' plasma energy is 2.85 eV (2.9 across c and 2.7 along c). The plasmon is given for light polarised along c, since no other principal axis has a lower one. With the transitions between bands, the lowest plasmon lies at 4.59 eV, where that polarisation's ε₁ rises through zero and ε₂, with the free electrons' part, is 1.9. By axis, the lowest plasmons are: 5.13 eV (a zero at 4.49 eV is too damped) across c and 4.59 eV along c.", "Up to 8 eV, the mean ε₂ of the transitions between bands has local peaks of 3.0 at 5.7 eV and 1.5 at 7.4 eV. For light polarised along c, the ε₂ of the transitions between bands is already over 1 at 0.3 eV, the lowest energy that is looked at, so no onset is given. It is over 1 at the plasmon, so no clear window, in which it would stay under 1, opens there.", "Between 0.5 and 5 eV, a small sphere of it in water absorbs with its most prominent peak at 3.80 eV, where its cross-section for each volume is 102 μm² per μm³ and ε is −1.8 + 2.7i for the polarisation that absorbs most. The sphere's plasmon needs ε₁ near −3.5 and a small ε₂.", "From 4.84 eV to 5.13 eV, ε₁ is negative for one polarisation and positive for another, and that is the widest of several such stretches. But to count as hyperbolic it has to be larger in size than ε₂ in both, and no such range is 0.05 eV wide. Within that stretch it comes nearest at 4.90 eV, where ε is −0.26 + 2.5i across c and 0.23 + 2.2i along c."]}, "run_times": {"this_property": ["r²SCAN single point with independent-particle optics (5 atoms, 432 k-points, 111 bands, k·p interpolation between the k-points, spin-polarised): 2.4 min on 4 vCPUs (Intel Xeon)."]}}